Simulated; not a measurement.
{"formula": "Ca5SeS4", "space_group": "C2/m", "property": "spin–orbit splittings at the band edges", "method": {"name": "r²SCAN with spin–orbit coupling", "program": "dft", "known_error": "In our tests on 11 semiconductors with no atom heavier than tellurium, r²SCAN's split-off energies were typically 5% under the measured ones (in Carrier and Wei, arXiv:cond-mat/0403409), while its gaps are usually too narrow, and its spin splittings have had only one test against measurement (Sakano et al., arXiv:1205.3005)."}, "notes": ["The bands, and so the gap, were made self-consistent with spin–orbit coupling, with no atom moved.", "The crystal has an inversion, which with time reversal keeps every level twofold, so no band's spins are split.", "Coordinates of k are in the reciprocal axes of the conventional cell.", "The remaining notes are on the crystal's structure and ground state.", "The gap in r²SCAN is typically 20 to 30% too narrow, by our tests."], "structure": {"cell": {"a": 13.471, "b": 4.06, "c": 9.952, "beta": 119.5}, "sites": [["Ca", "2a", 0, 0, 0], ["Ca", "4i", 0.2022, 0, 0.805], ["Ca", "4i", 0.3968, 0, 0.6038], ["Se", "2c", 0, 0, 0.5], ["S", "4i", 0.2004, 0, 0.298], ["S", "4i", 0.4006, 0, 0.0993]], "relaxed_in": "r²SCAN", "starting_structure": "a calculated one from the Alexandria database"}, "values": {"r²SCAN_gap_without_the_coupling_eV": 2.66, "r²SCAN_gap_with_the_coupling_eV": 2.61, "valence_top_at": "Γ", "conduction_bottom_at": "zone-boundary point k = (0.5, 0.5, 0)", "valence_split_off_energy_eV": 0.18, "valence_spin_splitting_meV": 0, "valence_spin_splitting_coefficient_α_eV_Å": 0, "conduction_spin_splitting_meV": 0, "conduction_spin_splitting_coefficient_α_eV_Å": 0}, "ground_state": {"method": "r²SCAN", "program": "dft", "energy_above_hull_meV_per_atom": 6, "magnetic_order": "none"}, "notes_on_the_results": {"notes": ["Without the coupling, the valence edge at Γ has three levels within 73 meV. With it, the second pair of levels there lies 60 meV lower than the first, and the third 219 meV lower. That fits one threefold level which the crystal field has split, with a split-off energy of 181 meV, though the levels' orbitals weren't examined.", "Without the coupling, the conduction edge isn't a threefold level that lies clear of the other bands, so it gets no split-off energy."]}, "run_times": {"this_property": ["r²SCAN+SOC single point with band energies (10 atoms, 48 k-points, with a search for the band edges over many further k-points): 15 s on 16 vCPUs (AMD EPYC)."]}}